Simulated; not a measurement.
{"formula": "KV2O4(IO3)3", "space_group": "Ima2", "property": "relaxed structure and ground state", "method": {"name": "r²SCANh", "program": "dft", "in_general": "The crystal is relaxed with density functional theory in a plane-wave PAW code, using r²SCANh, a hybrid of r²SCAN with a tenth of exact exchange, with spin. DFT starts from a learned potential's guess (PET-MAD or PET-OMat) where that lies near the starting structure, and from the starting structure too where the guess goes far. A few collinear magnetic orders are tried wherever a moment survives, and the relaxation keeps the starting symmetry unless such an order lowers it. All this is at 0 K, for perfectly ordered crystals, without zero-point energy, spin–orbit coupling, a Hubbard U or long-range dispersion forces. Here r²SCAN relaxes each crystal first and searches its magnetic orders. r²SCANh then relaxes it again on a coarser k-mesh, and its energy is corrected to the usual mesh by the change that r²SCAN shows between the two. That leaves an error of about 2 meV per atom in an insulator, and up to 20 in a metal. Where both functionals give a crystal no moments and a gap of over 0.15 eV, and r²SCAN shows that the coarser mesh displaces its structure, that is corrected in the same way."}, "structure": {"cell": {"a": 13.752, "b": 10.25, "c": 8.116}, "sites": [["K", "4b", 0.25, 0.1051, 0.0081], ["V", "8c", 0.1291, 0.0164, 0.4608], ["I", "4b", 0.25, 0.7197, 0.2137], ["I", "8c", 0.0118, 0.2452, 0.2297], ["O", "4a", 0, 0, 0.5043], ["O", "4b", 0.25, 0.5195, 0.8805], ["O", "4b", 0.25, 0.6526, 0.4157], ["O", "8c", 0.0414, 0.1592, 0.9052], ["O", "8c", 0.1007, 0.1104, 0.2575], ["O", "8c", 0.097, 0.6604, 0.7992], ["O", "8c", 0.1499, 0.6184, 0.1305], ["O", "8c", 0.1534, 0.139, 0.5747]], "relaxed_in": "r²SCANh", "starting_structure": "a measured one from the Crystallography Open Database", "before_relaxation": {"space_group": "Ima2", "cell": {"a": 14.136, "b": 10.201, "c": 8.064}, "sites": [["K", "4b", 0.25, 0.1102, 0], ["V", "8c", 0.1285, 0.0163, 0.4576], ["I", "4b", 0.25, 0.7178, 0.2138], ["I", "8c", 0.0088, 0.2446, 0.2306], ["O", "4a", 0, 0, 0.5167], ["O", "4b", 0.25, 0.5158, 0.8722], ["O", "4b", 0.25, 0.6489, 0.4195], ["O", "8c", 0.0384, 0.1574, 0.9034], ["O", "8c", 0.0968, 0.111, 0.2551], ["O", "8c", 0.0973, 0.6564, 0.8021], ["O", "8c", 0.1522, 0.6196, 0.1287], ["O", "8c", 0.1542, 0.1411, 0.5747]]}}, "values": {"volume_Å3_per_atom": 15.05, "density_g_per_cm3": 4.24, "band_gap_eV": 2.63, "least_direct_gap_eV": 2.64, "magnetic_order": "none"}, "measured": ["Measured at an unlisted temperature: a = 14.136 Å, b = 10.201 Å and c = 8.064 Å (Sun et al., Journal of the American Chemical Society, 2011; COD 4105915). The relaxed volume is 1.6% smaller. In the measured cell, the relaxed fractional coordinates put every atom within 0.11 Å of its measured place."], "notes_on_the_results": {"notes": ["Relaxed KV₂O₄(IO₃)₃: space group Ima2, 38 atoms in the primitive cell, 15.05 Å³ per atom, 4.24 g/cm³", "Neighbours: K has 8 O at 2.75 to 3.28 Å [2 more O at 3.78 Å]. V has 6 O (1 at 1.60, 4 at 1.82 to 1.97 and 1 at 2.28 Å) [VO₆ octahedron, uneven bonds, angles 79 to 100°]. I1 and I2 have 3 O at 1.78 to 1.86 Å [IO₃ trigonal pyramid]. O1 has 2 V at 1.82 Å (158° apart). O2 has 2 V at 1.82 Å (132° apart) and 1 K at 3.28 Å. O3 and O4 have 1 I at 1.78 Å and 1 K at 2.75 to 3.04 Å. O5 has 1 I at 1.86 Å, 1 V at 1.95 Å (I–O–V 127°) and 1 K at 2.88 Å. O6 has 1 I at 1.82 Å and 1 V at 2.28 Å (I–O–V 136°). O7 has 1 I at 1.85 Å and 1 V at 1.97 Å (I–O–V 139°). O8 has 1 V at 1.60 Å and 1 K at 2.99 Å. The shortest V–V distance is 3.32 Å.", "Formation energy: −1.234 eV per atom, from bcc K (space group Im-3m), bcc V (space group Im-3m), solid I₂ (space group Cmce) and O₂ molecules.", "Magnetism: no moments.", "r²SCAN had relaxed the crystal to 15.10 Å³ per atom.", "Band gap (r²SCANh): 2.63 eV, indirect, from a point near k = (0.83, 0, 0) to the zone-boundary point k = (1, 0, 0). At their nearest, the two edges' k-points lie 0.08 Å⁻¹ apart. The least direct gap is 2.64 eV, at the zone-boundary point k = (1, 0, 0). On this structure r²SCAN's gap is 1.90 eV, and direct. Here k is in the reciprocal axes of the conventional cell."]}, "run_times": {"this_calculation": ["The learned potential PET-OMat, first guess at the structure, which DFT may not use (38 atoms): 9 s on 4 vCPUs (Intel Xeon).", "r²SCAN single point, 3 runs (38 atoms): from 18 s (72 k-points) to 71 s (3×3×3 k-mesh, spin-polarised) on 16 vCPUs, summing to 2.3 min.", "r²SCAN single point (38 atoms, 16 k-points): 16 s on 4 vCPUs (AMD EPYC).", "r²SCAN relaxation (38 atoms, 3×3×3 k-mesh, 8 steps): 70 s on 16 vCPUs (Intel Xeon).", "r²SCANh relaxation (38 atoms, 16 k-points, 7 steps): 2.8 min on 16 vCPUs (AMD EPYC).", "r²SCAN single point with band energies, 3 runs (38 atoms, 3×3×3 k-mesh): from 11 s (bands at 4 k-points) to 21 s (bands at 35 k-points) on 16 vCPUs (AMD EPYC), summing to 47 s.", "r²SCANh single point with band energies (38 atoms, 3×3×3 k-mesh, bands at 2 k-points): 54 s on 32 vCPUs (AMD EPYC).", "Together these used 2.4 vCPU-hours."]}}